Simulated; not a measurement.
{"title": "COF₂ breaking the Si–O back bond of (*O)₂SiF₂, on amorphous SiO₂ with 4.1 F per nm², at site 2", "sort": "cleavage of a back bond", "process": "chemical etching, by neutral molecules or atoms in a vacuum, with no ions, light or solvent", "equation": "(*O)₂SiF₂ + COF₂(g) → (*O)SiF₃ + *OCOF", "notation": "A star marks an atom that is bound to the rest of the solid, a dot a dangling bond, and (g) one molecule or atom in the gas.", "surface": "amorphous SiO₂ with 4.1 F per nm². The values are those of this slab's site 2 alone, and a glass's other sites can differ widely, even with the same formula.", "molecules": ["COF₂, carbonyl fluoride"], "series": [{"series": "A molecule breaks one of a surface atom's bonds (the proton's relay: none; the surface: amorphous SiO₂ with 4.1 F per nm²; the site: 2; the bond: to *O (a back bond); the atom's end groups: F₂; the atom's bonds to the solid: 2)", "what_changes": "the etchant", "here": "COF₂"}, {"series": "A molecule breaks one of a surface atom's bonds (the etchant: COF₂; the proton's relay: none; the atom's end groups: F₂; the atom's bonds to the solid: 2; the kind of bond: one to the solid)", "what_changes": "the surface and its site", "here": "amorphous SiO₂ with 4.1 F per nm²; site 2; (*O)₂SiF₂; bond to *O (a back bond)"}, {"series": "A molecule breaks one of a surface atom's bonds (the etchant: COF₂; the proton's relay: none; the surface: amorphous SiO₂ with 4.1 F per nm²; the site: 2; the atom's end groups at first: F₂; the kind of bond: one to the solid; the earlier steps' gas: HF)", "what_changes": "the number of earlier steps on that atom", "here": "0, (*O)₂SiF₂, bond to *O (a back bond)"}], "method": {"slab": "The slab was cut from a glass that the learned potential PET-MAD-S 1.6 quenched from the melt, and that r²SCAN+rVV10 relaxed to zero stress. Its lower part is held, and the cut bonds there are capped with H or OH. That potential chose which silanols to condense, and annealed the top, and r²SCAN+rVV10 then chose among several forms. F took the place of every silanol's OH, and one Si bears two. For this record DFT relaxed all but the 34 held atoms of the slab's 95 (Si₂₉H₆O₅₄F₆), in a periodic cell of 12.05 by 12.04 Å at 91° (1.45 nm²) that is 25 Å high. The cell's sides and the held atoms' places were set beforehand, with our DFT code, another plane-wave PAW code.", "dft": "Plane-wave PAW DFT in VASP 6.6.1, with a cutoff of 500 eV, the Γ point alone, Gaussian smearing of 0.01 eV and a dipole correction. Each gas is one molecule in a box, at the same cutoff. The PAW datasets are VASP's C_GW_new, F_GW_new, H_GW, O_GW_new and Si, whose projectors are applied in real space on slabs. Structures were converged on r²SCAN+rVV10's own forces, to 0.03 eV/Å unless a doubt says otherwise, by our optimiser, in which a learned potential only chooses the next point. Each energy is then a single point from a fresh start, with its total moment held at a whole number. Where a closed shell on a slab had orbitals that polarise easily, or a narrow gap, a start with opposed moments was tried too, and a triplet if that won, if the gap was narrow or, in r²SCAN+rVV10, if one atom had filled and empty levels close together. A molecule with a small gap was tried at other total moments. Other methods began from r²SCAN+rVV10's moments, and on a slab kept an open shell's total. The lowest state is given, and that search can miss a lower one. The values in HSE06-D3(BJ), rev-vdW-DF2 and RPBE are such single points on r²SCAN+rVV10's structures, and not those methods' own minima or saddles. RPBE has no dispersion term, so can put a state that dispersion binds, as it does a large adsorbed molecule, far too high. Short launches in RPBE start each run, seed its spins, and print the charges of r²SCAN+rVV10's orbitals, which they then hold still. Their energies and forces, of which VASP can warn, aren't used. HSE06's exact exchange is on VASP's coarser grid (PRECFOCK = Fast), which by an estimate puts about 1% of such cases off by 0.02 to 0.05 eV, or over 10% of a small value.", "search": "Paths were searched with the potential PET-MAD (PET-MAD-S 1.6, learned from r²SCAN without spin), with D3(BJ) added. From 2 choices of reacting atoms it relaxed 107 poses with the bonds half made, tried to climb from 13 of them to saddles, and drove the bonds from 10 other starts, and found 11 paths, repeats included. 3 of the lowest paths were then tried in DFT. The record gives one that runs downhill from the gas if there is one, and otherwise the lowest, preferring those without side reactions. Each saddle has a negative curvature in DFT, and was followed down on both sides. A lower path, or another reaction altogether, may exist. Any barrier between the gas and the path's start wasn't searched for in DFT. Beside those counts, a second search from 33 new starts, with another learned potential, offered DFT no further path. The lowest product was also sought by a second search, from new starts.", "clusters": "A value “on a cluster” is the slab's in HSE06-D3(BJ), plus the named method's less HSE06-D3(BJ)'s on CH4F4O3Si2, which is cut from each structure around the reacting atoms, with H on its 4 cut bonds. A gas is its own cluster. Those runs are PySCF's, all-electron and scalar-relativistic (X2C), with density fitting and no counterpoise correction. The functionals are in x2c-TZVPPall with added diffuse functions, and the VV10 and rVV10 terms are evaluated on densities that were converged without them. CCSD(T) is on restricted Hartree–Fock orbitals in x2c-TZVPPall, with a frozen core, and without the empty natural orbitals that MP2 and HSE06 hardly fill. MP2 adds those orbitals and the step to x2c-QZVPPall with diffuse functions, without extrapolating. Whatever the cluster leaves out, such as most of a molecule's binding by dispersion, stays the hybrid's. As a test of the cut, the change from r²SCAN+rVV10 to HSE06-D3(BJ) in the barrier differs by 0.03 eV between cluster and slab, or 2% of that value. In six steps of deposition, ωB97M-V's values on a cluster lay a mean 0.07 eV (6%) from its values on the whole slab in our DFT code, mostly binding more, and 0.19 eV (25%) for one adsorption.", "zero_point_terms": "They are harmonic, from the vibrations of 10 atoms at and around the reacting bonds, with all the others held. DFT's are from central differences of 0.03 Å, which soften the turning of an X–H, so that a free H₂'s or HF's reads up to about 200i cm⁻¹. "}, "known_errors": ["Where 17 saddles from the same search were set against experiments, mostly for small molecules on silicon and metals, r²SCAN+rVV10's energy from the gas was off by 0.38 eV on average (70% of their mean size), and too low in 16. Against seven measured activation energies of eliminations from silanes, halodisilanes and germanes in the gas, r²SCAN+rVV10 with zero-point terms was off by 0.18 eV on average (8%), and missed our mark on the changes between like reactions (0.28 eV off, or about 100% of their mean size). On those molecules ωB97M-V (7%) and CCSD(T) (5%) met our marks. The highest step of one atom's removal didn't predict the measured activation energies of eight whole etches of Si and SiO₂, and missed our mark. Three of those, all by halogens or their atoms, had a stage for which no path to a stable product was found, and the other five were off by 0.8 eV on average (about 80%). These checks, and any counts of repeated searches, are from calculations in our DFT code, another code. The quickest 26 of 28 steps that were searched afresh in both codes had the same sort of outcome, though in one a search found only a part of the path. Their r²SCAN+rVV10 barriers and other energies differed by a mean 0.018 eV (under 2%), and by at most 0.05 eV but for two reaction energies (0.13 and 0.28 eV), whose searches probably found different products. The other 2 weren't compared.", "In a random 44 steps with a whole barrier, a harder search from another seed moved that by a mean 0.04 eV (3%), and lowered no highest saddle by over 0.05 eV, but in two it found only a barrier 0.3 or 0.5 eV (5 or 48%) higher. Of eight with a partial or stray path, it lowered one by 1.05 eV (75% of those barriers' mean). Of 11 with no barrier, it gave a saddle in one. ", "Energies are electronic ones, extrapolated to no smearing, with no zero-point, thermal or entropy terms and no spin–orbit coupling. They hold for this slab and coverage, and the slab's size wasn't varied for this case."], "reacting_bonds": {"mechanism_searched": "The reacting Si atom gains F, and the O atom from which it parts gains COF.", "site_and_mechanism": "directly", "bonds_to_form": ["Si72–F98", "O70–C96"], "bonds_to_break": ["F98–C96", "Si72–O70"]}, "outcome": "One saddle was found on the path.", "values": [{"quantity": "barrier", "definition": "The energy of the saddle less that of the adsorbed complex. The path itself starts 0.10 eV above the latter, and no barrier between those two was calculated.", "eV": {"r²SCAN+rVV10": 1.69, "CCSD(T) on a cluster": 2.04, "HSE06-D3(BJ)": 1.98, "rev-vdW-DF2": 1.66, "RPBE": 2.03, "ωB97M-V on a cluster": 1.92}, "agreement": "The slab's 3 methods with dispersion span 0.32 eV, or 19% of r²SCAN+rVV10's value.", "zero_point_term_to_add_eV": {"r²SCAN+rVV10": -0.02}}, {"quantity": "saddle's energy from the gas", "definition": "The energy of the saddle less that of the reactants apart. It's negative where the saddle lies below the gas's level.", "eV": {"r²SCAN+rVV10": 1.32, "CCSD(T) on a cluster": 1.74, "HSE06-D3(BJ)": 1.68, "rev-vdW-DF2": 1.36, "RPBE": 2.32, "ωB97M-V on a cluster": 1.62}, "agreement": "The slab's 3 methods with dispersion agree on the sign, and span 0.36 eV, or 27% of r²SCAN+rVV10's value. RPBE, without dispersion, has the same sign as r²SCAN+rVV10.", "zero_point_term_to_add_eV": {"r²SCAN+rVV10": 0.0}}, {"quantity": "reverse barrier", "definition": "The energy of the saddle less that of the path's end.", "eV": {"r²SCAN+rVV10": 1.54, "CCSD(T) on a cluster": 1.89, "HSE06-D3(BJ)": 1.75, "rev-vdW-DF2": 1.45, "RPBE": 1.77, "ωB97M-V on a cluster": 1.74}, "agreement": "The slab's 3 methods with dispersion span 0.30 eV, or 19% of r²SCAN+rVV10's value.", "zero_point_term_to_add_eV": {"r²SCAN+rVV10": -0.04}}, {"quantity": "largest rise", "definition": "Each method's own largest rise from one state to a later one, between the reactants and the products, among the states that it calculated. In r²SCAN+rVV10 it's from the adsorbed complex to the saddle.", "eV": {"r²SCAN+rVV10": 1.69, "CCSD(T) on a cluster": 2.04, "HSE06-D3(BJ)": 1.98, "rev-vdW-DF2": 1.66, "RPBE": 2.32, "ωB97M-V on a cluster": 1.92}, "agreement": "The slab's 3 methods with dispersion span 0.32 eV, or 19% of r²SCAN+rVV10's value.", "zero_point_term_to_add_eV": {"r²SCAN+rVV10": -0.02}}, {"quantity": "adsorption energy", "definition": "The energy of the adsorbed complex less that of the reactants apart. It's negative where the gas binds, before it reacts. Only places near the reacting sites were searched.", "eV": {"r²SCAN+rVV10": -0.37, "CCSD(T) on a cluster": -0.3, "HSE06-D3(BJ)": -0.31, "rev-vdW-DF2": -0.3, "RPBE": 0.29, "ωB97M-V on a cluster": -0.3}, "agreement": "The slab's 3 methods with dispersion agree on the sign, and span 0.07 eV, or 19% of r²SCAN+rVV10's value. RPBE, without dispersion, has the opposite sign to r²SCAN+rVV10.", "zero_point_term_to_add_eV": {"r²SCAN+rVV10": 0.02}}, {"quantity": "reaction energy", "definition": "The energy of the path's end less that of the reactants apart. It's negative where the step releases energy. The product is the minimum in which this path ends, and may not be the lowest.", "eV": {"r²SCAN+rVV10": -0.22, "CCSD(T) on a cluster": -0.15, "HSE06-D3(BJ)": -0.08, "rev-vdW-DF2": -0.09, "RPBE": 0.55, "ωB97M-V on a cluster": -0.12}, "agreement": "The slab's 3 methods with dispersion agree on the sign, and span 0.14 eV, or 64% of r²SCAN+rVV10's value. RPBE, without dispersion, has the opposite sign to r²SCAN+rVV10.", "zero_point_term_to_add_eV": {"r²SCAN+rVV10": 0.04}}, {"quantity": "reaction energy to the lowest product found", "definition": "The same equation's energy, to the lowest product of a separate search over sites and conformers, which a learned potential proposed and DFT relaxed. No path to that product was calculated. This case's series take this value. Its route or site: directly. In it O60 is bonded to C96 and Si46; Si72 is bonded to F92, F93, F98 and O70; C96 is bonded to O97, O60 and F99; F98 is bonded to Si72.", "eV": {"r²SCAN+rVV10": -0.46, "HSE06-D3(BJ)": -0.37, "rev-vdW-DF2": -0.4, "RPBE": 0.04}, "agreement": "The slab's 3 methods with dispersion agree on the sign, and span 0.09 eV, or 20% of r²SCAN+rVV10's value. RPBE, without dispersion, has the opposite sign to r²SCAN+rVV10."}], "rate_constants": {"about": "log₁₀ of rates in s⁻¹ over one saddle at one site, by harmonic transition-state theory. Each takes its method's energies, and r²SCAN+rVV10's quantum vibrations of the atoms that the zero-point terms cover, with those under 50 cm⁻¹ raised to that. The spread is that of the methods with dispersion. It isn't the whole error, since tunnelling, other paths, anharmonic motion and the other atoms' entropy are left out. None is given where a barrier is too low for the theory, or from a molecule that the method binds by under 3kT. They haven't been checked against measurements, and aren't rates of growth or etching.", "tables": [{"of": "From the gas over the saddle. It's for a free site and an ideal gas at 1 Torr, and holds while adsorbed molecules mostly desorb again. None is given where they would mostly fill the site.", "rates": [{"celsius": 25, "log10_per_second": {"r²SCAN+rVV10": -22.3, "CCSD(T) on a cluster": -29.3, "HSE06-D3(BJ)": -28.3, "rev-vdW-DF2": -23.0, "RPBE": -39.2, "ωB97M-V on a cluster": -27.3}, "spread_in_decades": 7.0}, {"celsius": 250, "log10_per_second": {"r²SCAN+rVV10": -12.4, "CCSD(T) on a cluster": -16.5, "HSE06-D3(BJ)": -15.9, "rev-vdW-DF2": -12.8, "RPBE": -22.1, "ωB97M-V on a cluster": -15.3}, "spread_in_decades": 4.1}, {"celsius": 600, "log10_per_second": {"r²SCAN+rVV10": -7.0, "CCSD(T) on a cluster": -9.4, "HSE06-D3(BJ)": -9.0, "rev-vdW-DF2": -7.2, "RPBE": -12.8, "ωB97M-V on a cluster": -8.7}, "spread_in_decades": 2.4}]}, {"of": "From the adsorbed complex over the saddle. The molecule can desorb instead, so this doesn't rank gases by how readily they react.", "rates": [{"celsius": 25, "log10_per_second": {"r²SCAN+rVV10": -17.4, "CCSD(T) on a cluster": -23.2, "HSE06-D3(BJ)": -22.3, "rev-vdW-DF2": -16.9, "RPBE": null, "ωB97M-V on a cluster": -21.2}, "spread_in_decades": 6.3}, {"celsius": 250, "log10_per_second": {"r²SCAN+rVV10": -5.3, "CCSD(T) on a cluster": -8.6, "HSE06-D3(BJ)": -8.1, "rev-vdW-DF2": -5.1, "RPBE": null, "ωB97M-V on a cluster": -7.5}, "spread_in_decades": 3.5}, {"celsius": 600, "log10_per_second": {"r²SCAN+rVV10": 1.1, "CCSD(T) on a cluster": -0.9, "HSE06-D3(BJ)": -0.6, "rev-vdW-DF2": 1.3, "RPBE": null, "ωB97M-V on a cluster": -0.2}, "spread_in_decades": 2.2}]}, {"of": "Backwards from the path's end over the saddle.", "rates": [{"celsius": 25, "log10_per_second": {"r²SCAN+rVV10": -13.3, "CCSD(T) on a cluster": -19.1, "HSE06-D3(BJ)": -16.9, "rev-vdW-DF2": -11.9, "RPBE": -17.2, "ωB97M-V on a cluster": -16.6}, "spread_in_decades": 7.2}, {"celsius": 250, "log10_per_second": {"r²SCAN+rVV10": -2.4, "CCSD(T) on a cluster": -5.7, "HSE06-D3(BJ)": -4.4, "rev-vdW-DF2": -1.6, "RPBE": -4.6, "ωB97M-V on a cluster": -4.3}, "spread_in_decades": 4.1}, {"celsius": 600, "log10_per_second": {"r²SCAN+rVV10": 3.5, "CCSD(T) on a cluster": 1.5, "HSE06-D3(BJ)": 2.3, "rev-vdW-DF2": 4.0, "RPBE": 2.1, "ωB97M-V on a cluster": 2.3}, "spread_in_decades": 2.5}]}]}, "states": {"about": "All of these are r²SCAN+rVV10's, unless a key names another method. An atom's number is its place in the cell, and a bonded neighbour is any atom within about 1.3 times the sum of the covalent radii, which at a saddle can be a mere contact. Energies count from the surface before the step, with any arriving gas far away. An imaginary wavenumber is from DFT's curvature along a direction that the optimiser's model gave, so its size is roughly a lower limit. Stiff vibrations are the harmonic ones above 1300 cm⁻¹, of the atoms around the reacting bonds alone. A slab's gap and edges are those of the whole thin slab at its k-points, surface states and underside included, so they aren't the material's own. Where a molecule has no bound empty level, its LUMO is a state of its box. The dipole is the whole cell's, and is positive where its positive end is on top. Bader's charges are from VASP's smooth valence density, in basins that critic2 found, and in tests lay up to 0.23 e from those of our DFT code (about 6% of Si's, and 10% of H's). ", "in_order": [{"state": "the surface before the step", "is": "a minimum", "lengths_Å": {"Si72–O70": 1.61}, "bonded_neighbours_Å": {"O70": "Si79 1.61, Si72 1.61", "Si72": "F92 1.56, F93 1.58, O60 1.60, O70 1.61"}, "bader_charges_e": {"O70": -1.61, "Si72": 3.27}, "gap_eV": {"r²SCAN+rVV10": 6.49, "HSE06-D3(BJ)": 7.63}, "band_edges_from_the_vacuum_eV": {"r²SCAN+rVV10": {"highest_filled": -8.84, "lowest_empty": -2.35}, "HSE06-D3(BJ)": {"highest_filled": -9.82, "lowest_empty": -2.19}}, "dipole_e_Å": -0.9, "angles_deg": {"Si72–O70–Si79": 128}}, {"state": "the arriving gas", "is": "a molecule of COF₂", "lengths_Å": {"F98–C96": 1.32}, "stiff_vibrations_per_cm": [1967], "bonded_neighbours_Å": {"C96": "O97 1.17, F98 1.32, F99 1.32", "F98": "C96 1.32"}, "bader_charges_e": {"C96": 2.46, "F98": -0.65}, "homo_lumo_gap_eV": {"r²SCAN+rVV10": 7.49, "HSE06-D3(BJ)": 9.05}}, {"state": "the adsorbed complex", "is": "a minimum off the path, the lowest that was found with the gas whole, which may lie at another site", "energy_eV": -0.37, "lengths_Å": {"F98–C96": 1.31, "O97–O28": 2.86, "O97–O63": 2.89}, "stiff_vibrations_per_cm": [1954], "bonded_neighbours_Å": {"O28": "Si24 1.60, Si21 1.61", "O63": "Si48 1.63, Si74 1.63", "C96": "O97 1.18, F98 1.31, F99 1.32", "O97": "C96 1.18", "F98": "C96 1.31"}, "bader_charges_e": {"O28": -1.62, "O63": -1.62, "C96": 2.46, "O97": -1.18, "F98": -0.65, "sum over the atoms from the gas": -0.01}, "gap_eV": {"r²SCAN+rVV10": 6.46, "HSE06-D3(BJ)": 7.62}, "dipole_e_Å": -0.8}, {"state": "the path's start", "is": "a minimum", "energy_eV": -0.27, "lengths_Å": {"Si72–F98": 3.72, "O70–C96": 3.79, "F98–C96": 1.32, "Si72–O70": 1.61}}, {"state": "the saddle", "is": "a saddle", "energy_eV": 1.32, "lengths_Å": {"Si72–F98": 1.87, "O70–C96": 1.64, "F98–C96": 1.68, "Si72–O70": 1.76}, "angles_deg": {"C96–F98–Si72": 98, "O70–Si72–F98": 74, "F98–C96–O70": 83, "Si72–O70–C96": 104}, "imaginary_wavenumber_per_cm": 311, "stiff_vibrations_per_cm": [1970], "bonded_neighbours_Å": {"O70": "C96 1.64, Si79 1.68, Si72 1.76", "Si72": "F92 1.57, F93 1.61, F98 1.87, O60 1.61, O70 1.76", "C96": "O97 1.17, O70 1.64, F99 1.30, F98 1.68", "F98": "C96 1.68, Si72 1.87"}, "bader_charges_e": {"O70": -1.41, "Si72": 3.29, "C96": 2.26, "F98": -0.69, "sum over the atoms from the gas": -0.27}, "gap_eV": {"r²SCAN+rVV10": 6.46, "HSE06-D3(BJ)": 7.61}, "dipole_e_Å": -0.75}, {"state": "the path's end", "is": "a minimum", "energy_eV": -0.22, "lengths_Å": {"Si72–F98": 1.57, "O70–C96": 1.34, "F98–C96": 2.6, "Si72–O70": 3.02}, "stiff_vibrations_per_cm": [1891], "bonded_neighbours_Å": {"O70": "C96 1.34, Si79 1.64", "Si72": "F93 1.56, F92 1.57, F98 1.57, O60 1.60", "C96": "O97 1.18, O70 1.34, F99 1.32", "F98": "Si72 1.57"}, "bader_charges_e": {"O70": -1.39, "Si72": 3.28, "C96": 2.4, "F98": -0.83, "sum over the atoms from the gas": -0.27}, "gap_eV": {"r²SCAN+rVV10": 6.26, "HSE06-D3(BJ)": 7.45}, "dipole_e_Å": -0.87}]}, "structures": {"about": "Positions in Å of the reacting groups and the atoms that hold them, with the vacuum along +z. The minima and saddles are r²SCAN+rVV10's. The slab is periodic in its plane, so two bonded atoms may be printed a cell apart.", "the path's start": "O60 7.99 5.93 13.03; O70 9.70 6.71 14.94; Si72 8.53 5.68 14.52; Si79 11.30 6.49 14.89; F92 7.35 5.77 15.54; F93 9.17 4.24 14.59; C96 8.50 9.72 16.90; O97 9.57 9.99 16.47; F98 7.89 8.57 16.77; F99 7.73 10.51 17.60", "the saddle": "O60 7.99 5.91 13.02; O70 9.75 6.67 15.15; Si72 8.36 5.76 14.58; Si79 11.39 6.39 14.93; F92 7.25 5.29 15.58; F93 9.27 4.43 14.54; C96 9.19 8.20 15.33; O97 9.56 8.99 14.56; F98 7.73 7.48 14.93; F99 9.03 8.31 16.62", "the path's end": "O60 7.87 5.93 13.04; O70 9.89 6.89 15.41; Si72 7.29 5.66 14.51; Si79 11.43 6.47 15.03; F92 5.86 5.03 14.49; F93 8.32 4.76 15.25; C96 9.46 8.15 15.33; O97 9.42 8.83 14.36; F98 7.13 7.00 15.32; F99 9.05 8.55 16.52"}, "notes_on_the_results": {"doubts": ["This is one patch of 1.5 nm² of one glass, whose sites differ from each other and from other patches'. It has strained small rings, and hollows about 5 Å deep. Its highest filled level lies at its back."]}, "run_times": ["search for the lowest product with the learned potential PET-MAD and D3(BJ) (99 atoms): 509 s on 16 vCPUs (AMD EPYC).", "search for the step's paths with the learned potential PET-MAD and D3(BJ) (99 atoms): 1,542 s on 16 vCPUs (Intel Xeon).", "starts for a second search with the learned potential PET-MAD and D3(BJ) (99 atoms): 438 s on 8 vCPUs (AMD EPYC).", "searches for saddles and their ends with a learned potential, and not DFT (99 atoms): 46 s on one shared H100.", "first guesses at the step's saddles with the learned potential PET-MAD and D3(BJ) (99 atoms): 477 s on 16 vCPUs (AMD EPYC).", "relaxations with a learned potential, and not DFT (99 atoms): 66 s on one shared H100.", "checks of the proposed structures with the learned potential PET-MAD and D3(BJ) (99 atoms): 31 s on 8 vCPUs (AMD EPYC).", "single points of a molecule or a capped cluster in HSE06-D3(BJ), ωB97M-V, r²SCAN+rVV10, in a triple-zeta basis, in PySCF, 5 runs (4 to 14 atoms): 21 to 116 s each on 8 vCPUs (AMD EPYC).", "CCSD(T) of a molecule or a capped cluster in a triple-zeta basis, with MP2 in a quadruple-zeta one, in PySCF, 2 runs (4 to 10 atoms): 21 to 128 s each on 8 vCPUs (AMD EPYC).", "CCSD(T) of a molecule or a capped cluster in a triple-zeta basis, with MP2 in a quadruple-zeta one, in PySCF, 3 runs (14 atoms): 770 to 958 s each on 16 vCPUs (AMD EPYC, Intel Xeon)."]}